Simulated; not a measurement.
{"formula": "CsMnCl3", "space_group": "R-3m", "property": "magnetic ground state among collinear orders", "method": {"name": "r²SCAN+U+rVV10 (U = 1.7 eV on Mn)", "program": "dft", "known_error": "On oxides and halides with a U in our tests, it told rightly whether a magnet has a net moment or is an antiferromagnet in 158 of 184, missed measured ordered moments by 0.3 μB on average, and gave an order to 10 of 11 that really have none. Its competing phases and elements may have used one too. Put on one zero, their energies agreed within 0.13 meV per atom in nine of ten, but about one magnetic run in fifty ended in another state."}, "notes": ["The moments are spins alone, and a site's is that within a sphere whose radius is about 0.4 of its atom's shortest bond.", "A label such as Mn1 counts that element's sites, in the structure's order.", "In our tests on five chlorides and bromides, the gap in r²SCAN with a U was up to 1.5 eV too narrow."], "caution": "Some of these results are doubtful; see the notes after them.", "values": {"magnetic_order": "antiferromagnetic", "kind_of_order_is_decided_in_this_method": true, "net_moment_μB_per_formula_unit": 0.0, "site_moments_μB": {"Mn1": [4.47, -4.47], "Mn2": [4.46, -4.46]}, "list_of_orders": [{"order": "the ground state's order (spins opposed in all of the Mn1–Mn2 pairs at 3.15 Å and all of the Mn2–Mn2 pairs at 5.02 Å)", "energy_meV_per_magnetic_atom": -29}, {"order": "spins opposed in all of the Mn1–Mn2 pairs at 3.15 Å and 2/3 of the Mn2–Mn2 pairs at 5.02 Å", "energy_meV_per_magnetic_atom": -25}, {"order": "spins opposed in half of the Mn1–Mn2 pairs at 3.15 Å and all of the Mn2–Mn2 pairs at 5.02 Å", "energy_meV_per_magnetic_atom": -21}, {"order": "parallel spins", "energy_meV_per_magnetic_atom": 0}]}, "structure": {"cell": {"a": 7.239, "c": 27.267}, "sites": [["Cs", "3a", 0, 0, 0], ["Cs", "6c", 0, 0, 0.2196], ["Mn", "3b", 0, 0, 0.5], ["Mn", "6c", 0, 0, 0.3844], ["Cl", "9e", 0.5, 0, 0], ["Cl", "18h", 0.1596, 0.8404, 0.5571]], "relaxed_in": "r²SCAN+U+rVV10 (U = 1.7 eV on Mn)", "starting_structure": "a measured one from the Crystallography Open Database"}, "measured": ["The measured magnetic order is antiferromagnetic, in a G-type pattern, by neutron diffraction, on a powder, at low temperature (Melamud et al., Physical Review B, 1971).", "A real order can be non-collinear, or repeat over a longer distance than any of the few arrangements that are calculated."], "ground_state": {"method": "r²SCAN+U+rVV10", "program": "dft", "energy_above_hull_meV_per_atom": 0}, "notes_on_the_results": {"notes": ["By their coarse meshes of k-points, the list's energies can be several meV off.", "Spins are opposed in all of the Mn1–Mn2 pairs at 3.15 Å. The spins form alternating (001) layers, 2.8 to 3.2 Å apart. The pairs that Cl bridges at over 140° are Mn–Cl–Mn at 5.02 Å (180°), all opposed.", "This is the lowest state found from 11 collinear starts. The list's distances and energies, per Mn, are from rougher runs with fewer k-points, on the structure relaxed from parallel spins. With the full k-points, and relaxed only where that promised a gain, this state lies 29 meV per Mn below parallel spins. Relaxing this order promised next to no gain, so its structure is the one to which the parallel start relaxed. The list leaves out further states, from −20 up."]}}